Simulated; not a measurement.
{"formula": "Na6(AsF6)F6", "space_group": "P-1", "property": "effective masses", "method": {"name": "r²SCAN without spin–orbit coupling or phonons, as the bare bands' conductivity masses, averaged over each edge's carriers at 300 K", "program": "The DFT code and BoltzTraP2 26.3.1"}, "notes": ["A carrier's mass is the harmonic mean over directions.", "The distance to the next band is the least at one k-point, among the states within 0.1 eV of the edge.", "A density-of-states mass is that of one band with both spins which would hold as many carriers.", "The moments are held in their order, which a real crystal may have lost at 300 K. Another order, even of nearly the same energy, can halve or double a heavy mass.", "Values are capped at 50 mₑ. A heavier mass is only rough, and the interpolation's noise can make it far too light.", "Coordinates of k are in the reciprocal axes of the conventional cell.", "The remaining notes are on the crystal's structure and ground state.", "Where the moments lie on non-metals, the gap in r²SCAN can be far narrower than a hybrid functional's.", "r²SCAN can choose the wrong magnetic order, or give one to a crystal that really has none."], "caution": "Some of these results are doubtful; see the notes after them.", "values": {"electron_mass_mₑ": "over 50", "electron_masses_by_direction_mₑ": {"at 11° from [101]": "over 50", "at 14° from [11−1]": "over 50", "at 19° from the normal to the ac plane": "over 50"}, "electron_density_of_states_mass_mₑ": 20, "effective_density_of_conduction_states_at_300_K_per_cm3": 2.3e+21, "conduction_bottom_at": "zone-boundary point k = (0, 0, 0.5)", "distance_to_the_next_conduction_band_of_its_spin_eV": 3.51, "distance_to_the_conduction_bottom_of_the_other_spin_eV": 3.53, "hole_mass_mₑ": "over 50", "hole_masses_by_direction_mₑ": {"at 3° from [011]": 34, "at 11° from [1−11]": "over 50", "at 18° from a": "over 50"}, "hole_density_of_states_mass_mₑ": 22, "effective_density_of_valence_states_at_300_K_per_cm3": 2.5e+21, "valence_top_at": "zone-boundary point k = (0, 0.5, −0.5)", "distance_to_the_next_valence_band_of_its_spin_eV": 0.12, "distance_to_the_valence_top_of_the_other_spin_eV": 0.04}, "structure": {"cell": {"a": 6.176, "b": 6.196, "c": 6.939, "alpha": 96.78, "beta": 105.62, "gamma": 90.15}, "sites": [["Na", "2i", 0.2543, 0.5304, 0.3523], ["Na", "2i", 0.349, 0.1075, 0.6128], ["Na", "2i", 0.3621, 0.6532, 0.8481], ["As", "1a", 0, 0, 0], ["F", "2i", 0.0147, 0.2776, 0.0848], ["F", "2i", 0.1069, 0.4136, 0.5974], ["F", "2i", 0.1163, 0.9464, 0.2465], ["F", "2i", 0.2649, 0.0193, 0.9586], ["F", "2i", 0.455, 0.6424, 0.1688], ["F", "2i", 0.4733, 0.7675, 0.5991]], "relaxed_in": "r²SCAN", "starting_structure": "a calculated one from the Alexandria database"}, "ground_state": {"method": "r²SCAN", "program": "dft", "energy_above_hull_meV_per_atom": 57, "magnetic_order": "ferromagnetic", "kind_of_order_is_decided_in_this_method": false}, "notes_on_the_results": {"notes": ["The conduction band comes within 0.02 eV of its bottom at the zone-boundary point k = (0, 0.5, −0.5) too.", "Electrons, whose edge lies at the zone-boundary point k = (0, 0, 0.5): 100 mₑ at 11° from [101], 680 at 14° from [11−1] and 1300 at 19° from the normal to the ac plane, with a harmonic mean of 250. Their band comes within 0.02 eV of that edge at the zone-boundary point k = (0, 0.5, −0.5), where the gap counts as direct. Their density-of-states mass, that of one band with both spins which would hold as many carriers as all their valleys do, is 20.4 mₑ. At the edge's own wavevector, the next band of its spin lies 3.78 eV higher. Among the states within 0.1 eV of the edge, that vertical distance falls to about 3.51 eV. The other spin's edge lies about 3.53 eV higher.", "Holes, whose edge lies at the zone-boundary point k = (0, 0.5, −0.5): 34.2 mₑ at 3° from [011], 450 at 11° from [1−11] and 1600 at 18° from a, with a harmonic mean of 94. Their density-of-states mass, that of one band with both spins which would hold as many carriers as all their valleys do, is 21.6 mₑ. At the edge's own wavevector, the next band of its spin lies 0.24 eV lower. Among the states within 0.1 eV of the edge, that vertical distance falls to about 0.12 eV. The other spin's edge lies about 0.04 eV lower.", "The gap of these bands, 0.95 eV, is well under HSE06's, 2.46, so their edges may be other states than the real ones, or have other shapes.", "The remaining notes are on the crystal's structure and ground state.", "The crystal's relaxation moved far from the starting structure.", "The crystal's relaxation began in space group R-3 with 19 atoms in the primitive cell, and didn't keep that symmetry."], "on_the_method": {"known_error": "We have no test on magnets or on bands as narrow as its electrons' and holes', whose masses depend strongly on the functional, and whose real carriers often hop as small polarons."}}, "run_times": {"this_property": ["r²SCAN single point with band energies, 5 runs (19 atoms, 325 k-points, spin-polarised): from 41 s (bands at 40 k-points) to 1.9 min (bands at 320 k-points) on 16 vCPUs (Intel Xeon), summing to 5.8 min.", "BoltzTraP2, band interpolation and Boltzmann transport (19 atoms, 13 bands, 122 irreducible k-points): 5 s on 4 vCPUs (AMD EPYC).", "Together these used 94 vCPU-minutes."]}}